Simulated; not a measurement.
{"formula": "Cu2GeS3", "space_group": "Imm2", "property": "Seebeck coefficient against doping and temperature", "of": {"carriers": "holes"}, "method": {"name": "Boltzmann equation at a constant relaxation time, on HSE06's bands with spin–orbit coupling, as our own script fitted them to its levels and r²SCAN's", "program": "The DFT code and BoltzTraP2 26.3.1", "known_error": "In our tests on five undoped semimetals at 300 K, it had the wrong sign in two, and missed the measured coefficients by 8 to 79 μV/K, while it gave another, Fe₂VAl, a false gap of about 1 eV. In our tests on 16 doped crystals with gaps under 1 eV in r²SCAN, it missed 66 measured coefficients by 20 μV/K in the median, and nine in ten by under 70."}, "notes": ["BoltzTraP2 interpolated the bands from 311 k-points that symmetry leaves distinct, and misses further points near the edges by about 1 meV.", "Each mass is that of one parabolic band with as many holes and the same conductivity or Seebeck coefficient. Those are of the holes alone, and count the undoped crystal's own among them.", "While one sign of carrier conducts, the coefficient depends on how the relaxation time changes with energy, and not on its length. The second set of values has scattering in proportion to the density of states, which in doped crystals missed measurements by more, nearly always falling short, and sometimes had the wrong sign.", "The highest power factor is sought among the dopings of 10¹⁷ to 10²¹ per cm³ that give the coefficient the carriers' own sign, and leave the Fermi level within 0.5 eV of the gap.", "Doping only moves the Fermi level in the static crystal's bands, which is crude at 10²¹ per cm³. Phonon drag and polarons are left out, and whether the crystal can be so doped or so heated isn't calculated.", "The remaining notes are on the crystal's structure and ground state.", "r²SCAN puts Cu's and Ag's filled d levels too high, so such a compound's gap is typically 0.6 to 1.1 eV too narrow, and can close."], "caution": "Some of these results are doubtful; see the notes after them.", "values": {"net_doping_per_cm3": [1e+18, 1e+19, 1e+20, 1e+21], "seebeck_coefficient_microvolt_per_K": {"300 K": [531, 335, 154, 31], "600 K": [560, 418, 225, 71], "900 K": [-62, 363, 273, 110]}, "seebeck_coefficient_with_scattering_by_density_of_states_microvolt_per_K": {"300 K": [468, 275, 114, 9], "600 K": [453, 372, 186, 31], "900 K": [-207, 246, 226, 57]}, "seebeck_coefficient_by_axis_microvolt_per_K": {"a": {"300 K": [530, 334, 153, 27], "600 K": [564, 414, 221, 60], "900 K": [-60, 358, 263, 93]}, "b": {"300 K": [489, 295, 149, 113], "600 K": [-54, 528, 372, 224], "900 K": [-426, 43, 472, 272]}, "c": {"300 K": [534, 338, 157, 39], "600 K": [582, 426, 234, 84], "900 K": [96, 414, 287, 125]}}, "conductivity_over_relaxation_time_1e18_per_ohm_m_s": {"300 K": [0.05, 0.5, 4.5, 31], "600 K": [0.044, 0.41, 3.9, 30], "900 K": [0.24, 0.42, 3.5, 29]}, "conductivity_over_relaxation_time_by_axis_1e18_per_ohm_m_s": {"a": {"300 K": [0.11, 1.1, 10, 65], "600 K": [0.098, 0.92, 8.8, 62], "900 K": [0.51, 0.91, 7.6, 57]}, "b": {"300 K": [0.00084, 0.008, 0.055, 1.5], "600 K": [0.0017, 0.0086, 0.088, 2.4], "900 K": [0.065, 0.035, 0.19, 3.8]}, "c": {"300 K": [0.035, 0.35, 3.2, 25], "600 K": [0.032, 0.3, 2.9, 25], "900 K": [0.14, 0.31, 2.7, 25]}}, "undoped_seebeck_coefficient_microvolt_per_K": {"600 K": -201, "900 K": -157}, "undoped_seebeck_coefficient_with_scattering_by_density_of_states_microvolt_per_K": {"600 K": -400, "900 K": -266}, "undoped_seebeck_coefficient_by_axis_microvolt_per_K": {"a": {"600 K": -158, "900 K": -157}, "b": {"600 K": -667, "900 K": -441}, "c": {"600 K": -76, "900 K": -3}}, "undoped_conductivity_over_relaxation_time_1e18_per_ohm_m_s": {"600 K": 0.017, "900 K": 0.25}, "undoped_conductivity_over_relaxation_time_by_axis_1e18_per_ohm_m_s": {"a": {"600 K": 0.035, "900 K": 0.53}, "b": {"600 K": 0.0061, "900 K": 0.078}, "c": {"600 K": 0.01, "900 K": 0.14}}, "undoped_carriers_of_each_sign_per_cm3": {"600 K": 1.4e+17, "900 K": 2.4e+18}, "fermi_level_below_the_valence_band_top_eV": {"300 K": [-0.1, -0.04, 0.04, 0.24], "600 K": [-0.25, -0.13, 0.0, 0.23], "900 K": [-0.34, -0.24, -0.06, 0.21]}, "conductivity_mass_in_electron_masses": {"300 K": [0.56, 0.57, 0.63, 0.92], "600 K": [0.68, 0.69, 0.72, 0.95], "900 K": [0.78, 0.78, 0.8, 0.99]}, "seebeck_mass_in_electron_masses": {"300 K": [1.3, 1.3, 1.4, 1.0], "600 K": [1.3, 1.3, 1.3, 1.2], "900 K": [1.3, 1.3, 1.3, 1.4]}, "highest_power_factor_over_relaxation_time_1e10_W_per_m_K2_s": {"300 K": 11, "600 K": 22, "900 K": 36}, "doping_at_that_power_factor_per_cm3": {"300 K": 1e+20, "600 K": 2e+20, "900 K": 5e+20}, "seebeck_coefficient_at_that_power_factor_microvolt_per_K": {"300 K": 157, "600 K": 165, "900 K": 153}, "gap_of_these_bands_eV": 0.65}, "structure": {"cell": {"a": 3.748, "b": 11.104, "c": 5.277}, "sites": [["Cu", "4d", 0, 0.3334, 0], ["Ge", "2a", 0, 0, 0.0305], ["S", "2b", 0, 0.5, 0.2591], ["S", "4d", 0, 0.1678, 0.2563]], "relaxed_in": "r²SCAN", "starting_structure": "a calculated one from the Materials Project"}, "ground_state": {"method": "r²SCAN", "program": "dft", "energy_above_hull_meV_per_atom": 11, "magnetic_order": "none"}, "notes_on_the_results": {"notes": ["The bands are r²SCAN's, corrected by a fit to HSE06's own levels at 61 k-points. Near the edges the fit misses a point that is left out of it by about 6 meV, on average.", "The bands have a gap of 0.65 eV, against an overlap of 0.03 eV in r²SCAN with spin–orbit coupling.", "Within 0.3 eV of their top, the valence bands have maxima at Γ (one valley).", "If the real crystal has a gap, even HSE06 may leave it too narrow or closed, since the structure was relaxed without one, which can move the bonds that set it.", "The undoped crystal's own electrons and holes change the coefficient by 10 μV/K or more up to 10¹⁸ per cm³ at 600 K and up to 10¹⁹ at 900 K, and the second set's often at heavier doping and lower temperature too. Those values, of which some even have their sign reversed, hang on the gap, and on giving electrons and holes the same relaxation time.", "The undoped values hang on the gap, and the coefficient above all on the assumption that electrons and holes have the same relaxation time. At 300 K the gap is too wide for the sums to give them.", "The values without an axis are for grains of all orientations side by side. It can conduct under 5% as well along b as it does at best, so the coefficient there is of little use, and a few carriers of the other sign can set it."]}, "run_times": {"this_property": ["r²SCAN+SOC single point with band energies, 6 runs (6 atoms, 480 k-points): from 18 s (bands at 26 k-points) to 39 s (bands at 123 k-points) on 16 vCPUs (AMD EPYC), summing to 2.7 min.", "Gaussian-process model of a hybrid's correction to the bands, 3 runs: 2 to 3 s each on 4 vCPUs (AMD EPYC), summing to 8 s.", "HSE06+SOC single point with band energies, 2 runs (6 atoms, 48 k-points, light settings): 2.9 min (bands at 20 k-points) and 4.8 min (bands at 26 k-points) on 16 vCPUs (AMD EPYC).", "BoltzTraP2, band interpolation and Boltzmann transport (6 atoms, 8 bands, 311 irreducible k-points): 23 s on 4 vCPUs (AMD EPYC).", "BoltzTraP2, band interpolation and search for valleys (6 atoms, 8 bands, 311 irreducible k-points): 24 s on 4 vCPUs (AMD EPYC).", "Together these used 2.8 vCPU-hours."]}}